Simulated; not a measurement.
{"formula": "K2BaThS4", "space_group": "P2/m", "property": "effective masses", "method": {"name": "r²SCAN+rVV10 without spin–orbit coupling or phonons, as the bare bands' conductivity masses, averaged over each edge's carriers at 300 K", "program": "The DFT code and BoltzTraP2 26.3.1", "known_error": "We have no test on the bands of thorium, whose masses depend strongly on the functional."}, "notes": ["A carrier's mass is the harmonic mean over directions.", "The distance to the next band is the least at one k-point, among the states within 0.1 eV of the edge.", "In reality an actinide's 5f bands are much changed by spin–orbit coupling and by correlation, which are left out, so the figures for any edge that is made of them are only a rough guide.", "Coordinates of k are in the reciprocal axes of the conventional cell.", "The remaining notes are on the crystal's structure and ground state.", "The gap in r²SCAN+rVV10 is typically 20 to 30% too narrow, by our tests."], "values": {"electron_mass_mₑ": 0.8, "electron_masses_by_direction_mₑ": {"along b": 0.57, "along [101]": 0.65, "along [10−1]": 2.3}, "electron_density_of_states_mass_mₑ": 0.9, "effective_density_of_conduction_states_at_300_K_per_cm3": 2.2e+19, "conduction_bottom_at": "Γ", "distance_to_the_next_conduction_band_eV": 0.88, "hole_mass_mₑ": 1.4, "hole_masses_by_direction_mₑ": {"at 3° from the normal to the bc plane": 1.0, "along b": 1.2, "at 3° from c": 3.3}, "hole_density_of_states_mass_mₑ": 2.2, "effective_density_of_valence_states_at_300_K_per_cm3": 8e+19, "valence_top_at": "zone-boundary point k = (0.5, 0, −0.5)", "distance_to_the_next_valence_band_eV": 0.06}, "structure": {"cell": {"a": 7.662, "b": 4.322, "c": 7.661, "beta": 109.04}, "sites": [["K", "1a", 0, 0, 0], ["K", "1e", 0.5, 0.5, 0], ["Ba", "1f", 0, 0.5, 0.5], ["Th", "1g", 0.5, 0, 0.5], ["S", "2m", 0.2742, 0, 0.7159], ["S", "2n", 0.2869, 0.5, 0.289]], "relaxed_in": "r²SCAN+rVV10", "starting_structure": "a calculated one from the Alexandria database"}, "ground_state": {"method": "r²SCAN+rVV10", "program": "dft", "energy_above_hull_meV_per_atom": 31, "magnetic_order": "none"}, "run_times": {"this_property": ["r²SCAN+rVV10 single point with band energies, 5 runs (8 atoms, 36 k-points): from 5 s (bands at 72 k-points) to 14 s (bands at 320 k-points) on 16 vCPUs (Intel Xeon), summing to 51 s.", "BoltzTraP2, band interpolation and Boltzmann transport (8 atoms, 5 bands, 589 irreducible k-points): 5 s on 4 vCPUs (AMD EPYC).", "Together these used 14 vCPU-minutes."]}}